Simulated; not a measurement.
{"what": "The least recoil energy that knocks Mg off a surface, as in sputtering and in the ion step of plasma atomic layer etching", "surface": "bare MgO(100)", "kick": "It's given to the Mg atom, 25° from the outward normal, towards one azimuth that was drawn at random from those with no atom straight ahead.", "series": "Other records change the material, its ending, the modifier, its coverage, the kicked atoms or the angle.", "method": "Born–Oppenheimer molecular dynamics in plane-wave PAW DFT, with r²SCAN in VASP, a cutoff of 400 eV and no dipole correction. It has Γ alone, Gaussian smearing of 0.08 eV, whose free energy it follows, and the PAW files Mg and O.", "search": "The kicked atoms are given one common velocity, and the rest start still, at 0 K. Velocity Verlet moves them on VASP's forces, with no thermostat and a time step that keeps each move under about 0.1 Å. As bonds stretch, the electrons are solved again from spin-polarised starts, and a lower state is taken. A trial near the threshold then goes back to about where that state became the lower. The energy that it still gains is added to the outward motion of the kicked atoms and their ligands. A trial ends once the leading atom has turned back, or has come clear, with whatever it carries, by 2.5 Å more than the covalent radii's sum and at least 4 Å, or by 0.8 Å less once it's over the whole slab and pulled by under 0.2 eV/Å. One that does neither in 1.6 ps or 700 steps, or that nears the slab's next image, counts as not leaving. One that is clear counts as leaving if it has energy to spare. That is its kinetic energy along the normal, less the binding that remains and the numerical drift of the total energy, of which a hot molecule, or one with atoms that weren't kicked, is charged only its rise's share. The binding comes from the slab and the fragment calculated apart, each neutral and as it stands. Kicks are tried until one that takes it off and one that doesn't lie within 6%. That assumes that a stronger kick never does less, which can fail where the atom runs into others or can take them with it. Where that seemed likely, a weaker kick was tried too.", "limits": "This is one site and one direction, and counts only the first flight. What leaves is taken to be neutral, and the electrons stay in their lowest state that was found. Their total spin is free to change, which a real flight may be too quick for, and would then cost more. There are no vibrations, which would spread the threshold, and no spin–orbit coupling, which would lower it for a heavy open-shell atom. It isn't the ion energy at which sputtering begins, since an ion passes on only part of its energy, and that has to be turned outwards.", "check_against_measurements": "Three thresholds in r²SCAN were checked against electron-beam damage. A threshold's largest part is the energy to free an atom, which was checked by 24 elements' cohesive energies, without zero-point or spin–orbit terms. In r²SCAN those are a mean of 0.36 eV (6%) off, and the differences between elements 0.51 eV (25%), of which 94% have the right sign. The three thresholds meet the marks that were set beforehand, and those differences miss theirs, of 20%. Neither check has a surface of this sort, so it's unchecked.", "slab": "Mg₄₈O₄₈, over 141 Å². The slab was cut from the bulk crystal, with 3 planes, of which the lowest is held. Its back is bare and relaxed. Its lattice is r²SCAN+rVV10's, from our DFT code. Its free atoms were relaxed in r²SCAN in VASP, to a largest force of 0.04 eV/Å.", "threshold_in_r²SCAN": {"eV": 15.8, "between_eV": [15.36, 16.2], "found": "as the middle of those two kicks, to within 2.7%", "the_Mg_leaves_just_above_it_as": "Mg", "ratio_to_the_frozen_removal_energy": 1.41}, "the_kicked_atoms": {"about": "In r²SCAN, before the kick. Bonds are judged by distance, up to 1.25 times the covalent radii's sum, but none is counted between a compound's cations, and only one for an H on a non-metal. Bader's charges scatter by about 0.1 e between like atoms.", "kicked_mass_Da": 24.3, "depth_of_the_Mg_under_the_highest_atom_Å": 0.04, "bonds_to_the_rest_Å": {"Mg–O": [2.08, 2.1, 2.1, 2.1, 2.1]}, "Bader_charges_e": {"the_kicked_Mg": 1.67, "mean_of_the_atoms_that_hold_it": {"O": -1.67}}, "the_slab's_gap_on_these_k_points_eV": 4.14}, "frozen_removal_energy": {"about": "The energy to take the kicked atoms far away with every atom frozen, theirs and the slab's, as single points on the r²SCAN structure. The slab and the free atoms are each neutral, and each the lowest that a few starting spins led to. The other methods start from r²SCAN's electronic states, and only rVV10 has long-range dispersion. Nothing relaxes, so it's more than a desorption energy.", "eV": {"r²SCAN": 11.17, "r²SCAN+rVV10": 11.31, "PBEsol": 10.57, "RPBE": 9.47, "HSE06": 11.43}, "the_methods": "agree that it costs energy", "spread_eV": 1.96, "spread_%_of_r²SCAN's": 17.5, "moments_in_r²SCAN_μB": {"free Mg": 0, "the slab that is left": 2.0}}, "trials_in_r²SCAN": [{"kick_eV": 15.36, "outcome": "the Mg turned back", "after_fs": 121, "steps_calculated": 76, "highest_rise_Å": 4.21, "gained_by_changes_of_spin_state_eV": 0.02, "drift_of_the_total_energy_%_of_the_kick": 0.5}, {"kick_eV": 16.2, "outcome": "Mg leaves", "after_fs": 103, "steps_calculated": 75, "highest_rise_Å": 5.0, "kinetic_energy_along_the_normal_eV": 0.55, "binding_that_remains_eV": 0.13, "spare_eV": 0.35, "gained_by_changes_of_spin_state_eV": 0.03, "drift_of_the_total_energy_%_of_the_kick": 0.4}, {"kick_eV": 17.59, "outcome": "Mg leaves", "after_fs": 78, "steps_calculated": 66, "highest_rise_Å": 5.03, "kinetic_energy_along_the_normal_eV": 2.25, "binding_that_remains_eV": 0.12, "spare_eV": 2.07, "gained_by_changes_of_spin_state_eV": 0.04, "drift_of_the_total_energy_%_of_the_kick": 0.3}], "the_slowest_flight_that_left": {"about": "In r²SCAN, after the kick of 16.2 eV. The rise, the kinetic energy and the pull are along the normal, for the centre of mass of the kicked atoms with any ligands that hung on them, less any that have broken away. Their moment is that within the PAW spheres, which hold only part of it.", "columns": ["fs", "rise_Å", "kinetic_energy_eV", "the_cell's_potential_energy_eV", "pull_back_eV_per_Å", "moment_μB"], "rows": [[5.62, 0.57, 12.34, 1.3, 2.78, 0.0], [10.74, 1.06, 10.69, 3.28, 3.93, 0.0], [16.34, 1.55, 8.54, 5.35, 4.75, 0.0], [22.65, 2.03, 6.36, 7.17, 4.03, 0.08], [29.8, 2.5, 4.69, 8.7, 3.01, 0.15], [39.22, 3.03, 3.3, 10.21, 2.41, 0.18], [49.93, 3.53, 2.19, 11.08, 2.03, 0.18], [64.07, 4.04, 1.29, 12.01, 1.35, 0.13], [80.22, 4.5, 0.8, 12.92, 0.83, 0.1], [102.54, 5.0, 0.55, 12.93, 0.19, 0.04]], "hardest_pull_eV_per_Å": 4.8, "at_a_rise_of_Å": 1.71, "as_Mg_comes_clear": {"angle_from_the_normal_deg": 58, "kinetic_energy_of_its_sideways_motion_eV": 1.38, "kinetic_energy_of_the_slab_eV": 1.41, "largest_move_of_an_atom_of_the_slab_Å": 1.61}}, "least_energy_of_a_particle_that_could_give_the_kick": {"about": "By the kinematics of one elastic head-on collision, from the r²SCAN threshold. They hold only for one direct hit from behind the atom, as by an electron that has crossed a thin foil, and aren't thresholds for a plasma's ions.", "an_ion_eV": {"He": 32.5, "Ne": 15.9, "Ar": 16.8, "Kr": 22.6, "Xe": 29.9}, "an_electron_keV": 152.0}, "tests_of_the_method": {"The frozen removal energy in r²SCAN on a shifted 2×2 mesh": {"eV": 11.26, "difference_eV": 0.09, "difference_%": 0.8}, "The frozen removal energy in r²SCAN with harder or semicore PAW files at 600 eV": {"eV": 11.07, "difference_eV": -0.1, "difference_%": -0.9}}, "structure": {"about": "In Å, with atoms counted from 0.", "cell": [[11.866, 0.0, 0.0], [0.0, 11.866, 0.0], [0.0, 0.0, 18.2]], "symbols": ["Mg", "Mg", "Mg", "Mg", "Mg", "Mg", "Mg", "Mg", "Mg", "Mg", "Mg", "Mg", "Mg", "Mg", "Mg", "Mg", "O", "O", "O", "O", "O", "O", "O", "O", "O", "O", "O", "O", "O", "O", "O", "O", "Mg", "Mg", "Mg", "Mg", "Mg", "Mg", "Mg", "Mg", "Mg", "Mg", "Mg", "Mg", "Mg", "Mg", "Mg", "Mg", "O", "O", "O", "O", "O", "O", "O", "O", "O", "O", "O", "O", "O", "O", "O", "O", "Mg", "Mg", "Mg", "Mg", "Mg", "Mg", "Mg", "Mg", "Mg", "Mg", "Mg", "Mg", "Mg", "Mg", "Mg", "Mg", "O", "O", "O", "O", "O", "O", "O", "O", "O", "O", "O", "O", "O", "O", "O", "O"], "positions": [[11.847, 11.859, 2.04], [11.847, 2.96, 2.04], [11.847, 5.926, 2.04], [11.847, 8.892, 2.04], [2.948, 11.859, 2.04], [2.948, 2.96, 2.04], [2.948, 5.926, 2.04], [2.948, 8.892, 2.04], [5.915, 11.859, 2.04], [5.915, 2.96, 2.04], [5.915, 5.926, 2.04], [5.915, 8.892, 2.04], [8.881, 11.859, 2.04], [8.881, 2.96, 2.04], [8.881, 5.926, 2.04], [8.881, 8.892, 2.04], [1.464, 1.476, 2.0], [1.464, 4.442, 2.0], [1.464, 7.408, 2.0], [1.464, 10.375, 2.0], [4.431, 1.476, 2.0], [4.431, 4.442, 2.0], [4.431, 7.408, 2.0], [4.431, 10.375, 2.0], [7.397, 1.476, 2.0], [7.397, 4.442, 2.0], [7.397, 7.408, 2.0], [7.397, 10.375, 2.0], [10.364, 1.476, 2.0], [10.364, 4.442, 2.0], [10.364, 7.408, 2.0], [10.364, 10.375, 2.0], [1.465, 1.476, 4.121], [1.465, 4.442, 4.121], [1.465, 7.409, 4.121], [1.465, 10.375, 4.121], [4.431, 1.476, 4.121], [4.431, 4.442, 4.121], [4.431, 7.409, 4.121], [4.431, 10.375, 4.121], [7.397, 1.476, 4.121], [7.397, 4.442, 4.121], [7.397, 7.409, 4.121], [7.397, 10.375, 4.121], [10.364, 1.476, 4.121], [10.364, 4.442, 4.121], [10.364, 7.409, 4.121], [10.364, 10.375, 4.121], [11.847, 11.858, 4.121], [11.847, 2.959, 4.121], [11.847, 5.925, 4.121], [11.847, 8.892, 4.121], [2.948, 11.858, 4.121], [2.948, 2.959, 4.121], [2.948, 5.925, 4.121], [2.948, 8.892, 4.121], [5.914, 11.858, 4.121], [5.914, 2.959, 4.121], [5.914, 5.926, 4.121], [5.914, 8.892, 4.121], [8.881, 11.858, 4.121], [8.881, 2.959, 4.121], [8.881, 5.926, 4.121], [8.881, 8.892, 4.121], [11.847, 11.858, 6.2], [11.847, 2.959, 6.2], [11.847, 5.925, 6.2], [11.847, 8.892, 6.2], [2.948, 11.858, 6.2], [2.948, 2.959, 6.2], [2.948, 5.925, 6.2], [2.948, 8.892, 6.2], [5.914, 11.858, 6.2], [5.914, 2.959, 6.2], [5.914, 5.925, 6.2], [5.914, 8.892, 6.2], [8.881, 11.858, 6.2], [8.881, 2.959, 6.2], [8.881, 5.925, 6.2], [8.881, 8.892, 6.2], [1.465, 1.476, 6.241], [1.465, 4.442, 6.241], [1.465, 7.408, 6.242], [1.465, 10.375, 6.241], [4.431, 1.476, 6.242], [4.431, 4.442, 6.242], [4.431, 7.409, 6.241], [4.431, 10.375, 6.242], [7.397, 1.476, 6.242], [7.397, 4.442, 6.242], [7.398, 7.409, 6.242], [7.397, 10.375, 6.242], [10.364, 1.476, 6.242], [10.364, 4.442, 6.242], [10.364, 7.409, 6.242], [10.364, 10.375, 6.241]], "held_atoms": [0, 1, 2, 3, 4, 5, 6, 7, 8, 9, 10, 11, 12, 13, 14, 15, 16, 17, 18, 19, 20, 21, 22, 23, 24, 25, 26, 27, 28, 29, 30, 31], "kicked_atoms": [64], "direction_of_the_kick": [0.097, -0.411, 0.906], "moves_of_over_0.2_Å_by_the_end_of_the_trial_at_16.2_eV": {"Mg 64": [1.05, -3.51, 5.0], "Mg 67": [0.0, 0.06, 0.62], "Mg 68": [0.02, 0.12, 0.32], "Mg 71": [0.07, -0.17, 0.29], "Mg 76": [0.06, -0.1, 0.21], "Mg 79": [-0.16, -0.11, 0.09], "O 80": [0.18, 0.07, 0.1], "O 83": [0.27, -0.69, 1.43], "O 95": [-0.16, -0.24, 0.39]}}, "run_times": ["r²SCAN relaxation in VASP (96 atoms): 260 s on 16 vCPUs (AMD EPYC).", "single point in VASP (r²SCAN), 8 runs (95 to 96 atoms): 130 to 2,217 s each on 16 vCPUs (AMD EPYC, Intel Xeon).", "single points of a free atom or molecule in VASP, in several spin states (r²SCAN), 2 runs (1 atoms): 22 to 30 s each on 16 vCPUs (AMD EPYC).", "a leg of a r²SCAN trajectory in VASP, 8 runs (96 atoms): 511 to 4,783 s each on 16 vCPUs (AMD EPYC, Intel Xeon).", "single points in VASP (r²SCAN, r²SCAN+rVV10, PBEsol, RPBE), 2 runs (95 to 96 atoms): 174 to 339 s each on 16 vCPUs (AMD EPYC, Intel Xeon).", "single points of a free atom or molecule in VASP, in several spin states (r²SCAN, r²SCAN+rVV10, PBEsol, RPBE) (1 atoms): 121 s on 16 vCPUs (Intel Xeon).", "r²SCAN single point in VASP, with Bader's charges by critic2 (96 atoms): 119 s on 16 vCPUs (AMD EPYC).", "single points in VASP (r²SCAN, HSE06), 2 runs (95 to 96 atoms): 314 to 1,285 s each on 16 vCPUs (AMD EPYC).", "single points of a free atom or molecule in VASP, in several spin states (r²SCAN, HSE06) (1 atoms): 31 s on 16 vCPUs (AMD EPYC)."]}